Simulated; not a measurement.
{"formula": "EuZn2As2", "space_group": "P-3m1", "property": "band gap", "method": {"name": "HSE06, without phonons or spin–orbit coupling", "program": "our DFT code", "known_error": "In our tests on three rock-salt chalcogenides of divalent europium, HSE06's gap was 1 to 1.5 eV narrower than the measured one, and we have no test on its other compounds."}, "notes": ["The least direct gap is taken within one spin.", "With divalent europium this gap depends on the code: VASP's is usually about 0.3 eV narrower than our DFT code's.", "HSE06's band edges were sought on its k-mesh, at points where the ground state's bands lie at or near their edges, and where its own levels pointed to a narrower gap. So a place that symmetry doesn't fix is usually taken from those bands, and is only rough.", "HSE06 with spin–orbit coupling isn't set up here for magnets.", "Coordinates of k are in the reciprocal axes of the conventional cell.", "The remaining notes are on the crystal's structure and ground state.", "r²SCAN can make the volume of a compound of divalent Eu 5% too small.", "r²SCAN can choose the wrong magnetic order in a metal."], "caution": "The crystal's structure or ground state is in some doubt; see the notes after the results.", "values": {"band_gap_eV": 0.54, "gap_type": "indirect", "valence_top_at": "Γ", "conduction_bottom_at": "M", "least_direct_gap_eV": 0.85, "least_direct_gap_at": "near k = (0.01, 0, 0.06)", "band_gap_with_spin_orbit_eV": null}, "measured": ["The measured band gap is about 1.12 eV, a direct gap, at 300 K, by infrared reflectivity and transmission, on a single crystal, taken here to be of the form with space group P-3m1 (Liao et al., arXiv:2412.12728, 2024).", "A measured gap includes the effects of vibrations and of spin–orbit coupling, which usually narrow it, and an optical one is lower again by the exciton's binding. Where the gap is indirect, a value that isn't said to be direct or indirect may be the lowest direct gap.", "Measured: band gap 1.12 eV (single crystal, 300 K, absorption edge in infrared reflectivity and transmission)."], "structure": {"cell": {"a": 4.205, "c": 7.07}, "sites": [["Eu", "1a", 0, 0, 0], ["Zn", "2d", "1/3", "2/3", 0.3673], ["As", "2d", "1/3", "2/3", 0.7334]], "relaxed_in": "r²SCAN", "starting_structure": "a calculated one from the Materials Project"}, "ground_state": {"method": "r²SCAN", "program": "our DFT code", "energy_above_hull_meV_per_atom": 0, "band_gap_eV": 0.0, "magnetic_order": "ferromagnetic", "kind_of_order_is_decided_in_this_method": false}, "notes_on_the_results": {"notes": ["Both edges belong to the majority spin.", "The structure was relaxed as a metal's, since r²SCAN leaves it no gap.", "The remaining notes are on the crystal's structure and ground state.", "Learned potentials relaxed some other structures of this formula and put them higher, and DFT didn't calculate them, so one may still be lower.", "The magnetic order is undecided, since the lowest states are too close to rank with confidence.", "r²SCAN puts europium's filled 4f states too high, which often closes a gap, and then makes its magnetic order unreliable. In that functional the crystal's electrons nearly fill whole bands, so the real one may well be a semiconductor."]}, "run_times": {"this_property": ["Our DFT code, HSE06 single point with band energies, 5 runs (5 atoms, 196 k-points, spin-polarised): from 26 s to 32 s (both of those: bands at 9 k-points) on 16 vCPUs (AMD EPYC), summing to 2.4 min.", "Our DFT code, PBEsol+U single point, 2 runs (5 atoms, 36 k-points, spin-polarised): 6 to 9 s each on 4 vCPUs.", "Our DFT code, PBEsol+U search for the lowest filling of the orbitals (5 atoms, 36 k-points, spin-polarised, light settings): 10 s on 4 vCPUs (Intel Xeon).", "Our DFT code, HSE06 single point with band energies (5 atoms, 196 k-points, bands at 6 k-points, spin-polarised): 2.3 min on 16 vCPUs (AMD EPYC).", "Together these used 78 vCPU-minutes."]}}